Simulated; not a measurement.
{"material": "amorphous SiO₂/largely crystalline HfO₂ with an oxide layer of 75% Ca and 25% Na", "family": "dipole layers between amorphous silica and largely crystalline hafnia", "design": {"dopant": "Ca", "codopant": "Na", "share": 25}, "added_cations_1e14_per_cm2": {"Ca": 5.44, "Na": 1.81}, "method": "Learned potentials made this structure. NEP89 quenched the two films, and PET-MAD relaxed them, and then, with every mass set to 25 u, melted the middle of the stack at 5000 K, held it at 3200 K for 4.5 ps, cooled it to 1400 K in 9 ps and then to 100 K, and relaxed it. r²SCAN at 500 eV (PAW, Γ point, dipole correction) then relaxed it for up to 12 steps, towards 0.12 eV/Å. Atoms tagged 0 stayed where the potentials put them, and those tagged 2 moved as one body. The undoped stacks' and crystalline oxides' values were calculated beforehand in the DFT code, with the same PAW files. A threshold shift is the vacuum step of a blank, which is the same stack with a layer of HfO₂, less this stack's.", "check_against_measurements": "This method missed its check: for six elements, differences between mean shifts were 0.32 V off, where 0.25 was allowed and predicting no change gives 0.44. That supports a large change's direction, and not its size. The other quantities are unchecked. No measured shift was compared for Ca. No measured shift was compared for Na.", "limits": "There is no silicon channel, gate metal or fixed charge, and the layer was put at the interface by hand. The potentials have no explicit long-range electrostatics. PET-MAD's energies favour large dipoles more than r²SCAN's do, so it probably exaggerates differences between layers. The slab's free faces can set its gap. The melt's height is fixed by an assumed volume for each oxide, which the added thickness mostly repeats.", "note": "This is one small glass. Its step scatters from glass to glass by 0.6 to 1.2 V, depending on the layer, so only the mean of many is a prediction. A state's shares are as the DFT code divides it among the atoms, and another division would give other shares.", "zero_of_the_shifts": "The blank only adds HfO₂ to HfO₂, which should shift nothing, yet its vacuum step lies 0.26 ± 0.05 V from that of the stack with no layer, for an unknown cause. So the zero of these shifts is unsure by about that much, and those from the blank were mostly more negative than the measured ones.", "threshold_shift_of_all_cells_V": {"mean": -1.138, "standard_error": 0.086, "cells": 128, "mean_from_the_stack_with_no_layer": -0.874}, "r2SCAN": {"vacuum_step_hafnia_less_silica_eV": 0.657, "slab_gap_eV": 3.373, "highest_filled_state_shares": {"O": 0.95, "Si": 0.0, "Hf": 0.05, "Ca": 0.0, "Na": 0.0}, "lowest_empty_state_shares": {"O": 0.6, "Si": 0.36, "Hf": 0.0, "Ca": 0.04, "Na": 0.01}, "threshold_shift_V": -2.275, "largest_force_left_eV_per_angstrom": 0.106, "dopants": {"Ca": {"effective_coordination_number": 4.39, "oxygen_bond_angstrom": 2.279, "share_of_its_oxygens_on_Si": 0.57, "share_of_its_oxygens_on_Hf": 0.57}, "Na": {"effective_coordination_number": 4.48, "oxygen_bond_angstrom": 2.422, "share_of_its_oxygens_on_Si": 0.91, "share_of_its_oxygens_on_Hf": 0.18}}, "Si_O_Si_bridges": 41, "oxygens_on_one_Si": 14, "O_O_bonds": 0}, "structure_from_the_learned_potentials": {"cell_angstrom": [10.5, 10.5, 29.0], "elements": "O O O O O O Si Si O Si Si O Si Si O O O Si O O O O O Si O Si O O O O O O Si O O Si Si Si O Si O O O O Si O O O Si O O Si Si Si O Si O O O Si O Si O O O Si O O O Si O O O Hf O Hf O O Hf O O O O O Hf Hf O O O O O O Hf O Hf O O O O Hf O O O O O O Hf Hf Hf Hf O O Hf O O O Hf Hf O O O Hf O O O Hf Hf Hf O Hf O O O Hf Hf O O Hf O O O O O Hf O Ca Ca O Ca Ca O Na O Na O O Ca O Ca", "tags": "010010110101110000001111100001100101110110010101000011100010001111111111211221122212122212112112111122211112121122222122212122222121121112112111111111111111111", "positions_angstrom": [[6.141, 8.973, 7.588], [2.136, 4.283, 13.182], [9.391, 1.949, 9.347], [10.166, 5.298, 6.541], [1.053, 7.972, 10.213], [6.963, 2.756, 8.7], [8.374, 3.202, 9.466], [10.053, 0.0, 12.639], [1.742, 6.793, 5.769], [4.792, 8.641, 10.648], [8.683, 5.002, 7.148], [8.824, 0.262, 11.468], [1.28, 4.836, 11.939], [5.127, 7.96, 15.19], [5.403, 3.307, 6.742], [3.148, 7.397, 7.946], [1.824, 9.548, 8.27], [3.17, 6.574, 6.542], [3.683, 3.306, 8.72], [4.172, 9.455, 9.337], [7.631, 7.478, 13.03], [10.353, 4.09, 11.649], [8.084, 5.042, 12.794], [3.409, 3.544, 10.337], [6.814, 6.115, 10.714], [0.199, 6.823, 6.292], [8.494, 9.266, 6.864], [4.538, 7.1, 5.813], [6.724, 8.22, 5.292], [2.127, 4.488, 10.559], [9.135, 2.811, 13.586], [7.877, 6.436, 6.926], [0.592, 8.653, 8.858], [2.688, 5.611, 16.049], [10.077, 9.801, 9.341], [9.038, 0.397, 9.869], [0.086, 7.661, 11.503], [7.494, 7.445, 11.396], [7.638, 0.006, 9.102], [8.943, 3.762, 12.351], [3.982, 9.502, 11.745], [3.407, 5.007, 6.793], [8.854, 4.558, 8.721], [10.46, 8.9, 12.509], [5.357, 8.448, 6.23], [0.932, 6.402, 12.029], [4.016, 9.436, 6.573], [0.769, 0.853, 12.086], [8.147, 7.855, 6.082], [7.968, 3.675, 6.462], [6.979, 1.038, 6.754], [7.304, 10.127, 7.575], [4.519, 10.177, 13.178], [5.334, 5.764, 10.198], [6.424, 8.631, 10.923], [4.506, 4.257, 7.709], [0.11, 7.644, 7.694], [5.345, 5.358, 8.622], [10.004, 6.401, 14.115], [3.329, 9.028, 8.021], [9.567, 7.525, 5.314], [6.842, 2.643, 7.09], [7.969, 3.241, 11.056], [3.849, 2.916, 15.884], [3.518, 2.162, 11.118], [8.429, 6.252, 13.816], [4.759, 4.403, 10.927], [9.52, 0.281, 14.153], [4.401, 7.06, 10.519], [3.201, 6.861, 17.017], [9.051, 7.437, 10.888], [3.324, 0.25, 14.052], [10.238, 3.507, 23.706], [1.35, 1.069, 19.531], [3.208, 0.26, 20.003], [10.236, 10.198, 22.181], [4.987, 9.079, 21.893], [6.701, 10.444, 20.069], [4.978, 4.817, 19.18], [4.986, 6.357, 21.694], [4.987, 3.828, 21.884], [6.734, 3.508, 23.703], [2.127, 7.467, 18.092], [8.486, 9.083, 21.888], [5.018, 1.148, 19.582], [6.736, 4.946, 22.174], [10.239, 6.314, 23.646], [10.234, 1.064, 23.657], [4.375, 2.932, 19.158], [1.485, 9.078, 21.889], [10.237, 7.496, 19.517], [4.487, 6.393, 17.909], [1.486, 7.605, 23.278], [1.586, 2.65, 18.202], [1.967, 3.514, 16.463], [8.487, 3.832, 21.892], [1.212, 1.89, 15.459], [5.701, 0.706, 12.862], [7.326, 7.474, 18.698], [9.442, 1.994, 15.413], [4.994, 1.106, 21.696], [8.486, 6.36, 21.691], [3.233, 8.754, 23.708], [1.307, 10.347, 17.904], [6.368, 8.472, 16.051], [5.135, 8.851, 13.859], [9.95, 5.946, 16.113], [1.486, 2.358, 23.282], [8.504, 1.04, 19.356], [4.986, 7.607, 23.28], [10.243, 4.984, 20.066], [5.87, 4.261, 17.408], [10.238, 4.944, 22.174], [3.237, 6.311, 23.65], [1.491, 6.355, 21.692], [10.235, 8.755, 23.705], [3.236, 10.192, 22.18], [10.107, 3.661, 18.365], [6.736, 6.314, 23.649], [6.737, 8.756, 23.706], [8.487, 1.112, 21.697], [1.405, 6.195, 19.512], [1.488, 3.825, 21.888], [10.293, 10.288, 20.03], [3.238, 3.505, 23.705], [3.237, 4.944, 22.175], [8.486, 7.61, 23.276], [4.988, 2.36, 23.279], [3.239, 1.063, 23.649], [5.841, 2.378, 16.876], [1.482, 1.105, 21.699], [4.883, 0.602, 17.565], [5.281, 6.406, 14.883], [6.737, 10.198, 22.181], [8.469, 6.289, 19.595], [0.996, 5.103, 17.82], [8.028, 5.866, 15.325], [8.487, 2.36, 23.283], [10.362, 3.885, 16.022], [6.847, 2.006, 18.659], [6.741, 1.065, 23.657], [3.121, 5.22, 20.027], [10.168, 7.805, 16.639], [10.342, 9.007, 18.177], [3.691, 8.159, 16.065], [6.639, 6.266, 16.886], [5.852, 2.023, 11.239], [8.647, 10.024, 18.027], [4.026, 4.783, 14.408], [6.514, 9.336, 18.021], [7.333, 1.919, 15.672], [7.278, 10.111, 14.425], [8.807, 5.246, 17.834], [2.295, 0.237, 10.572], [9.294, 2.017, 17.498], [10.09, 2.305, 19.863], [2.882, 0.165, 16.272], [6.79, 5.054, 20.049], [2.113, 1.967, 13.335]]}, "structure_after_r2SCAN": {"cell_angstrom": [10.5, 10.5, 29.0], "elements": "O O O O O O Si Si O Si Si O Si Si O O O Si O O O O O Si O Si O O O O O O Si O O Si Si Si O Si O O O O Si O O O Si O O Si Si Si O Si O O O Si O Si O O O Si O O O Si O O O Hf O Hf O O Hf O O O O O Hf Hf O O O O O O Hf O Hf O O O O Hf O O O O O O Hf Hf Hf Hf O O Hf O O O Hf Hf O O O Hf O O O Hf Hf Hf O Hf O O O Hf Hf O O Hf O O O O O Hf O Ca Ca O Ca Ca O Na O Na O O Ca O Ca", "tags": "010010110101110000001111100001100101110110010101000011100010001111111111211221122212122212112112111122211112121122222122212122222121121112112111111111111111111", "positions_angstrom": [[6.141, 8.973, 7.588], [2.029, 4.185, 13.214], [9.391, 1.949, 9.347], [10.166, 5.298, 6.541], [0.995, 7.926, 10.214], [6.963, 2.756, 8.7], [8.352, 3.194, 9.458], [9.901, -0.123, 12.662], [1.742, 6.793, 5.769], [4.709, 8.633, 10.67], [8.683, 5.002, 7.148], [8.743, 0.224, 11.442], [1.178, 4.654, 11.941], [4.73, 7.734, 15.175], [5.403, 3.307, 6.742], [3.148, 7.397, 7.946], [1.824, 9.548, 8.27], [3.17, 6.574, 6.542], [3.683, 3.306, 8.72], [4.172, 9.455, 9.337], [7.601, 7.482, 13.033], [10.348, 3.712, 11.786], [8.279, 5.146, 12.603], [3.436, 3.474, 10.359], [6.73, 6.128, 10.739], [0.199, 6.823, 6.292], [8.494, 9.266, 6.864], [4.538, 7.1, 5.813], [6.724, 8.22, 5.292], [2.065, 4.306, 10.588], [8.546, 2.711, 13.546], [7.877, 6.436, 6.926], [0.592, 8.653, 8.858], [2.399, 5.326, 16.196], [10.077, 9.801, 9.341], [9.031, 0.398, 9.864], [-0.04, 7.569, 11.444], [7.415, 7.455, 11.4], [7.638, 0.006, 9.102], [8.835, 3.675, 12.339], [3.825, 9.488, 11.713], [3.407, 5.007, 6.793], [8.854, 4.558, 8.721], [10.327, 8.774, 12.503], [5.357, 8.448, 6.23], [0.635, 6.184, 11.908], [4.016, 9.436, 6.573], [0.66, 0.725, 12.195], [8.147, 7.855, 6.082], [7.968, 3.675, 6.462], [6.979, 1.038, 6.754], [7.304, 10.127, 7.575], [4.258, 9.96, 13.258], [5.266, 5.764, 10.205], [6.331, 8.646, 10.97], [4.506, 4.257, 7.709], [0.11, 7.644, 7.694], [5.345, 5.358, 8.622], [9.938, 6.365, 14.259], [3.329, 9.028, 8.021], [9.567, 7.525, 5.314], [6.842, 2.643, 7.09], [7.89, 3.236, 11.017], [3.335, 2.595, 15.818], [3.627, 2.096, 11.139], [8.404, 6.231, 13.792], [4.695, 4.425, 10.935], [9.21, 0.145, 14.11], [4.322, 7.06, 10.49], [2.848, 6.668, 17.056], [8.933, 7.474, 10.79], [3.039, 0.003, 14.115], [9.64, 3.289, 23.664], [0.738, 0.828, 19.499], [2.616, 0.066, 19.94], [9.638, 9.979, 22.139], [4.389, 8.861, 21.852], [6.084, 10.267, 20.02], [4.45, 4.643, 19.088], [4.388, 6.139, 21.652], [4.389, 3.61, 21.842], [6.137, 3.29, 23.662], [1.722, 7.217, 18.085], [7.888, 8.864, 21.846], [4.408, 0.979, 19.544], [6.138, 4.728, 22.132], [9.641, 6.095, 23.604], [9.636, 0.846, 23.616], [3.813, 2.758, 19.033], [0.888, 8.86, 21.847], [9.716, 7.274, 19.506], [4.186, 6.371, 17.948], [0.888, 7.387, 23.236], [1.037, 2.418, 18.193], [1.501, 3.281, 16.483], [7.889, 3.614, 21.85], [0.77, 1.68, 15.436], [5.504, 0.454, 13.115], [7.005, 7.284, 18.585], [8.976, 1.858, 15.373], [4.396, 0.888, 21.655], [7.888, 6.142, 21.65], [2.636, 8.535, 23.666], [0.649, 10.097, 17.887], [5.932, 8.318, 16.04], [4.724, 8.501, 13.767], [9.635, 5.789, 16.195], [0.888, 2.14, 23.241], [7.862, 0.85, 19.346], [4.388, 7.388, 23.239], [9.713, 4.753, 20.01], [5.244, 4.091, 17.237], [9.641, 4.726, 22.133], [2.639, 6.093, 23.608], [0.893, 6.137, 21.65], [9.637, 8.537, 23.663], [2.638, 9.974, 22.138], [9.586, 3.417, 18.32], [6.138, 6.096, 23.607], [6.139, 8.538, 23.665], [7.89, 0.894, 21.655], [0.876, 6.008, 19.482], [0.89, 3.607, 21.846], [9.658, 10.076, 20.008], [2.64, 3.287, 23.663], [2.64, 4.725, 22.133], [7.888, 7.392, 23.234], [4.39, 2.142, 23.237], [2.641, 0.845, 23.607], [5.324, 2.15, 16.838], [0.885, 0.887, 21.658], [4.342, 0.378, 17.552], [4.97, 6.19, 14.901], [6.139, 9.98, 22.14], [7.967, 6.023, 19.567], [0.469, 4.915, 17.766], [7.794, 5.705, 15.179], [7.889, 2.141, 23.241], [9.934, 3.67, 15.951], [6.282, 1.892, 18.641], [6.143, 0.847, 23.615], [2.587, 5.02, 19.945], [9.585, 7.654, 16.671], [9.611, 8.838, 18.22], [3.267, 7.916, 16.013], [6.338, 6.007, 16.776], [5.922, 1.846, 11.61], [7.937, 9.864, 18.011], [3.78, 4.516, 14.603], [5.8, 8.98, 18.108], [6.84, 1.799, 15.636], [7.052, 9.707, 14.526], [8.313, 5.002, 17.765], [2.23, 0.279, 10.639], [8.778, 1.807, 17.417], [9.501, 2.084, 19.819], [2.346, -0.13, 16.299], [6.231, 4.858, 19.971], [1.964, 1.845, 13.504]]}, "run_times": ["melt and quench of 2 cells with the learned potential PET-MAD, 64 runs (159 atoms): 2,047 to 5,089 s each on 4 vCPUs (AMD EPYC, Intel Xeon).", "r²SCAN relaxation, 128 runs (159 atoms): 94 to 1,174 s each on 16 vCPUs (AMD EPYC, Intel Xeon).", "HSE06 single point, 4 runs (159 atoms): 416 to 817 s each on 16 vCPUs (AMD EPYC, Intel Xeon)."]}